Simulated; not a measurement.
{"formula": "Sr(SeH)I", "space_group": "P6_3mc", "property": "effective masses", "method": {"name": "r²SCAN+rVV10 without spin–orbit coupling or phonons, as the bare bands' conductivity masses, averaged over each edge's carriers at 300 K", "program": "The DFT code and BoltzTraP2 26.3.1", "known_error": "In our tests against HSE06 with spin–orbit coupling, r²SCAN's mean masses were 8% off for the electrons of 12 semiconductors and 13% off for the holes of nine, which were mostly too light."}, "notes": ["A carrier's mass is the harmonic mean over directions.", "The distance to the next band is the least at one k-point, among the states within 0.1 eV of the edge.", "Spin–orbit coupling on its heavy atoms can change the masses markedly.", "The remaining notes are on the crystal's structure and ground state.", "The gap in r²SCAN+rVV10 is typically 20 to 30% too narrow, by our tests.", "With spin–orbit coupling a gap in r²SCAN+rVV10 is usually too narrow, so it needn't be nearer the real one than the gap without."], "caution": "Some of these results are doubtful; see the notes after them.", "values": {"electron_mass_mₑ": 0.62, "electron_density_of_states_mass_mₑ": 1.4, "effective_density_of_conduction_states_at_300_K_per_cm3": 4.1e+19, "conduction_bottom_at": "M", "distance_to_the_next_conduction_band_eV": 0.9, "hole_mass_mₑ": 2.3, "hole_masses_by_direction_mₑ": {"in the ab plane": 4.2, "along c": 1.2}, "hole_density_of_states_mass_mₑ": 8.6, "effective_density_of_valence_states_at_300_K_per_cm3": 6.4e+20, "valence_top_at": "M", "distance_to_the_next_valence_band_eV": 0.0}, "structure": {"cell": {"a": 5.036, "c": 11.39}, "sites": [["Sr", "2b", "1/3", "2/3", 0], ["H", "2a", 0, 0, 0.2103], ["Se", "2a", 0, 0, 0.0822], ["I", "2b", "1/3", "2/3", 0.3324]], "relaxed_in": "r²SCAN+rVV10", "starting_structure": "a calculated one, made by putting other elements into a structure from the Materials Project or the Crystallography Open Database and relaxing it with the learned potential PET-OMat"}, "ground_state": {"method": "r²SCAN+rVV10", "program": "dft", "energy_above_hull_meV_per_atom": 35, "magnetic_order": "none"}, "notes_on_the_results": {"notes": ["With spin–orbit coupling the valence top is at Γ, so the holes' masses may differ from these.", "The remaining notes are on the crystal's structure and ground state.", "The crystal's strongest bonds, judged by their lengths, formed layers before its relaxation, and now form a three-dimensional network."]}, "run_times": {"this_property": ["r²SCAN+rVV10 single point with band energies, 2 runs (8 atoms, 50 k-points): 9 s (bands at 1 k-point) and 19 s (bands at 30 k-points) on 4 vCPUs (Intel Xeon).", "r²SCAN+rVV10 single point with band energies, 5 runs (8 atoms, 50 k-points): from 9 s (bands at 151 k-points) to 30 s (bands at 320 k-points) on 16 vCPUs (Intel Xeon), summing to 89 s.", "BoltzTraP2, band interpolation and Boltzmann transport (8 atoms, 6 bands, 647 irreducible k-points): 37 s on 4 vCPUs (Intel Xeon).", "Together these used 28 vCPU-minutes."]}}